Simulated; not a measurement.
{"formula": "Cu3Co3Te2O16", "space_group": "P1", "property": "electric field gradients and quadrupole couplings", "method": {"name": "r²SCAN+U (U = 2.3 eV on Co)", "program": "dft", "known_error": "In our tests on 74 crystals, none a known magnet or with a U, 83 quadrupole couplings lay typically 10% from the measured ones, but small ones can be far off, and in four salts with nearly degenerate d orbitals Fe's Mössbauer splittings were mostly 1.6 to 3 times too large."}, "notes": ["The gradients are for atoms at rest. Vzz is the tensor's principal value of largest size. A coupling is the size of eQVzz/h, for the isotope's tabulated quadrupole moment Q (Stone, IAEA, INDC(NDS)-0833, 2021). A site's number counts its element's sites in the structure's order.", "Spin–orbit coupling is left out, which can move the gradients at and beside Te. In our tests it moved some heavy elements' by next to nothing, and Bi's in Bi₂Se₃ by over half.", "The gradients are those of the magnetic state, whose order, uneven filling of the orbitals or slight distortion can give a site a gradient or an asymmetry that the structure's symmetry forbids. Where it makes a site's atoms differ, the largest is given. An NQR line leaves out the hyperfine field of that order, which would split it.", "The remaining notes are on the crystal's structure and ground state.", "r²SCAN binds monovalent Cu in oxides too weakly against divalent Cu and the metal, by about 0.1 eV for each Cu atom in our test against measurement. So it makes Cu₂O unstable against CuO and Cu, though the real one is stable.", "r²SCAN+U can choose the wrong magnetic order, or give one to a crystal that really has none.", "With a U, an order of the d orbitals can distort a crystal far more than it really does."], "caution": "Some of these results are doubtful; see the notes after them.", "values": {"sites": {"Cu1": {"Vzz_1e21_V_per_m2": 0.59, "asymmetry": 0.78, "Vzz_axis": "towards a neighbouring O", "isotope": "63Cu", "quadrupole_coupling_size_MHz": 3.16, "highest_NQR_line_MHz": 1.74}, "Cu2": {"Vzz_1e21_V_per_m2": -16.7, "asymmetry": 0.27, "Vzz_axis": "at 89° to its shortest bond (to O)", "isotope": "63Cu", "quadrupole_coupling_size_MHz": 88.7, "highest_NQR_line_MHz": 44.9}, "Cu3": {"Vzz_1e21_V_per_m2": -14.6, "asymmetry": 0.53, "Vzz_axis": "at 89° to its shortest bond (to O)", "isotope": "63Cu", "quadrupole_coupling_size_MHz": 77.4, "highest_NQR_line_MHz": 40.5}, "Cu4": {"Vzz_1e21_V_per_m2": -1.83, "asymmetry": 0.4, "Vzz_axis": "towards a neighbouring O", "isotope": "63Cu", "quadrupole_coupling_size_MHz": 9.75, "highest_NQR_line_MHz": 5.0}, "Cu5": {"Vzz_1e21_V_per_m2": -16.6, "asymmetry": 0.26, "Vzz_axis": "at 89° to its shortest bond (to O)", "isotope": "63Cu", "quadrupole_coupling_size_MHz": 88.5, "highest_NQR_line_MHz": 44.7}, "Cu6": {"Vzz_1e21_V_per_m2": -14.0, "asymmetry": 0.56, "Vzz_axis": "at 89° to its shortest bond (to O)", "isotope": "63Cu", "quadrupole_coupling_size_MHz": 74.5, "highest_NQR_line_MHz": 39.2}, "Co1": {"Vzz_1e21_V_per_m2": 8.29, "asymmetry": 0.31, "isotope": "59Co", "quadrupole_coupling_size_MHz": 84.2, "highest_NQR_line_MHz": 17.9}, "Co2": {"Vzz_1e21_V_per_m2": -5.59, "asymmetry": 0.55, "isotope": "59Co", "quadrupole_coupling_size_MHz": 56.8, "highest_NQR_line_MHz": 11.8}, "Co3": {"Vzz_1e21_V_per_m2": -12.6, "asymmetry": 0.32, "isotope": "59Co", "quadrupole_coupling_size_MHz": 128, "highest_NQR_line_MHz": 27.1}, "Co4": {"Vzz_1e21_V_per_m2": 7.53, "asymmetry": 0.24, "isotope": "59Co", "quadrupole_coupling_size_MHz": 76.5, "highest_NQR_line_MHz": 16.3}, "Co5": {"Vzz_1e21_V_per_m2": -5.62, "asymmetry": 0.26, "isotope": "59Co", "quadrupole_coupling_size_MHz": 57.1, "highest_NQR_line_MHz": 12.1}, "Co6": {"Vzz_1e21_V_per_m2": -12.2, "asymmetry": 0.32, "isotope": "59Co", "quadrupole_coupling_size_MHz": 124, "highest_NQR_line_MHz": 26.4}, "Te1": {"Vzz_1e21_V_per_m2": 9.34, "asymmetry": 0.51}, "Te2": {"Vzz_1e21_V_per_m2": -10.6, "asymmetry": 0.66}, "Te3": {"Vzz_1e21_V_per_m2": 8.6, "asymmetry": 0.48}, "Te4": {"Vzz_1e21_V_per_m2": -10.3, "asymmetry": 0.69}, "O1": {"Vzz_1e21_V_per_m2": -4.85, "asymmetry": 0.41, "isotope": "17O", "quadrupole_coupling_size_MHz": 3.0, "highest_NQR_line_MHz": 0.874}, "O2": {"Vzz_1e21_V_per_m2": -13.4, "asymmetry": 0.91, "isotope": "17O", "quadrupole_coupling_size_MHz": 8.27, "highest_NQR_line_MHz": 2.22}, "O3": {"Vzz_1e21_V_per_m2": 12.8, "asymmetry": 0.92, "isotope": "17O", "quadrupole_coupling_size_MHz": 7.92, "highest_NQR_line_MHz": 2.12}, "O4": {"Vzz_1e21_V_per_m2": 13.3, "asymmetry": 0.75, "isotope": "17O", "quadrupole_coupling_size_MHz": 8.23, "highest_NQR_line_MHz": 2.27}, "O5": {"Vzz_1e21_V_per_m2": -7.08, "asymmetry": 0.65, "isotope": "17O", "quadrupole_coupling_size_MHz": 4.38, "highest_NQR_line_MHz": 1.23}, "O6": {"Vzz_1e21_V_per_m2": -11.1, "asymmetry": 0.76, "isotope": "17O", "quadrupole_coupling_size_MHz": 6.85, "highest_NQR_line_MHz": 1.88}, "O7": {"Vzz_1e21_V_per_m2": -6.36, "asymmetry": 0.75, "isotope": "17O", "quadrupole_coupling_size_MHz": 3.94, "highest_NQR_line_MHz": 1.08}, "O8": {"Vzz_1e21_V_per_m2": 6.0, "asymmetry": 0.47, "isotope": "17O", "quadrupole_coupling_size_MHz": 3.72, "highest_NQR_line_MHz": 1.07}, "O9": {"Vzz_1e21_V_per_m2": -2.46, "asymmetry": 0.68, "isotope": "17O", "quadrupole_coupling_size_MHz": 1.52, "highest_NQR_line_MHz": 0.424}, "O10": {"Vzz_1e21_V_per_m2": 12.5, "asymmetry": 0.96, "isotope": "17O", "quadrupole_coupling_size_MHz": 7.76, "highest_NQR_line_MHz": 2.06}, "O11": {"Vzz_1e21_V_per_m2": -12.2, "asymmetry": 0.82, "isotope": "17O", "quadrupole_coupling_size_MHz": 7.55, "highest_NQR_line_MHz": 2.06}, "O12": {"Vzz_1e21_V_per_m2": 13.7, "asymmetry": 0.73, "isotope": "17O", "quadrupole_coupling_size_MHz": 8.48, "highest_NQR_line_MHz": 2.34}, "O13": {"Vzz_1e21_V_per_m2": 7.35, "asymmetry": 0.66, "isotope": "17O", "quadrupole_coupling_size_MHz": 4.55, "highest_NQR_line_MHz": 1.27}, "O14": {"Vzz_1e21_V_per_m2": -6.64, "asymmetry": 0.92, "isotope": "17O", "quadrupole_coupling_size_MHz": 4.11, "highest_NQR_line_MHz": 1.1}, "O15": {"Vzz_1e21_V_per_m2": -6.04, "asymmetry": 0.25, "isotope": "17O", "quadrupole_coupling_size_MHz": 3.74, "highest_NQR_line_MHz": 1.11}, "O16": {"Vzz_1e21_V_per_m2": -6.77, "asymmetry": 0.87, "isotope": "17O", "quadrupole_coupling_size_MHz": 4.19, "highest_NQR_line_MHz": 1.13}, "O17": {"Vzz_1e21_V_per_m2": -4.81, "asymmetry": 0.4, "isotope": "17O", "quadrupole_coupling_size_MHz": 2.98, "highest_NQR_line_MHz": 0.869}, "O18": {"Vzz_1e21_V_per_m2": -13.1, "asymmetry": 0.94, "isotope": "17O", "quadrupole_coupling_size_MHz": 8.1, "highest_NQR_line_MHz": 2.16}, "O19": {"Vzz_1e21_V_per_m2": 12.7, "asymmetry": 0.91, "isotope": "17O", "quadrupole_coupling_size_MHz": 7.86, "highest_NQR_line_MHz": 2.11}, "O20": {"Vzz_1e21_V_per_m2": 13.3, "asymmetry": 0.74, "isotope": "17O", "quadrupole_coupling_size_MHz": 8.23, "highest_NQR_line_MHz": 2.27}, "O21": {"Vzz_1e21_V_per_m2": -7.06, "asymmetry": 0.64, "isotope": "17O", "quadrupole_coupling_size_MHz": 4.37, "highest_NQR_line_MHz": 1.23}, "O22": {"Vzz_1e21_V_per_m2": -11.1, "asymmetry": 0.76, "isotope": "17O", "quadrupole_coupling_size_MHz": 6.89, "highest_NQR_line_MHz": 1.9}, "O23": {"Vzz_1e21_V_per_m2": -5.98, "asymmetry": 0.77, "isotope": "17O", "quadrupole_coupling_size_MHz": 3.7, "highest_NQR_line_MHz": 1.02}, "O24": {"Vzz_1e21_V_per_m2": 2.02, "asymmetry": 0.8, "isotope": "17O", "quadrupole_coupling_size_MHz": 1.25, "highest_NQR_line_MHz": 0.341}, "O25": {"Vzz_1e21_V_per_m2": -4.52, "asymmetry": 0.94, "isotope": "17O", "quadrupole_coupling_size_MHz": 2.8, "highest_NQR_line_MHz": 0.748}, "O26": {"Vzz_1e21_V_per_m2": 12.6, "asymmetry": 0.96, "isotope": "17O", "quadrupole_coupling_size_MHz": 7.78, "highest_NQR_line_MHz": 2.07}, "O27": {"Vzz_1e21_V_per_m2": -12.4, "asymmetry": 0.8, "isotope": "17O", "quadrupole_coupling_size_MHz": 7.65, "highest_NQR_line_MHz": 2.09}, "O28": {"Vzz_1e21_V_per_m2": 13.9, "asymmetry": 0.76, "isotope": "17O", "quadrupole_coupling_size_MHz": 8.62, "highest_NQR_line_MHz": 2.37}, "O29": {"Vzz_1e21_V_per_m2": 7.35, "asymmetry": 0.66, "isotope": "17O", "quadrupole_coupling_size_MHz": 4.55, "highest_NQR_line_MHz": 1.27}, "O30": {"Vzz_1e21_V_per_m2": -6.05, "asymmetry": 0.96, "isotope": "17O", "quadrupole_coupling_size_MHz": 3.75, "highest_NQR_line_MHz": 0.998}, "O31": {"Vzz_1e21_V_per_m2": -5.98, "asymmetry": 0.21, "isotope": "17O", "quadrupole_coupling_size_MHz": 3.7, "highest_NQR_line_MHz": 1.1}, "O32": {"Vzz_1e21_V_per_m2": -6.76, "asymmetry": 0.76, "isotope": "17O", "quadrupole_coupling_size_MHz": 4.19, "highest_NQR_line_MHz": 1.15}}}, "structure": {"cell": {"a": 5.774, "b": 9.841, "c": 10.501, "alpha": 62.98, "beta": 75.88, "gamma": 87.95}, "sites": [["Cu", "1a", 0, 0, 0], ["Cu", "1a", 0.007, 0.667, 0.499], ["Cu", "1a", 0.2574, 0.4193, 0.4981], ["Cu", "1a", 0.4992, 0.4995, 0.0009], ["Cu", "1a", 0.5064, 0.167, 0.4994], ["Cu", "1a", 0.7575, 0.919, 0.4985], ["Co", "1a", 0.0086, 0.4992, 0.0022], ["Co", "1a", 0.2553, 0.2542, 0.9989], ["Co", "1a", 0.2595, 0.9142, 0.5049], ["Co", "1a", 0.5087, 0.0012, 0.0014], ["Co", "1a", 0.7562, 0.7558, 0.9984], ["Co", "1a", 0.759, 0.4146, 0.5047], ["Te", "1a", 0.1273, 0.2813, 0.2746], ["Te", "1a", 0.3475, 0.8567, 0.7806], ["Te", "1a", 0.628, 0.7823, 0.2737], ["Te", "1a", 0.8465, 0.3566, 0.7805], ["O", "1a", 0.0373, 0.5417, 0.4086], ["O", "1a", 0.0561, 0.7209, 0.8885], ["O", "1a", 0.0605, 0.2242, 0.8815], ["O", "1a", 0.0895, 0.0649, 0.3757], ["O", "1a", 0.1446, 0.5008, 0.6346], ["O", "1a", 0.1824, 0.9948, 0.6381], ["O", "1a", 0.1827, 0.5041, 0.128], ["O", "1a", 0.2252, 0.042, 0.091], ["O", "1a", 0.2872, 0.4658, 0.898], ["O", "1a", 0.31, 0.9781, 0.8815], ["O", "1a", 0.3346, 0.3179, 0.3767], ["O", "1a", 0.3368, 0.8143, 0.3791], ["O", "1a", 0.4045, 0.7749, 0.6354], ["O", "1a", 0.4141, 0.2757, 0.1276], ["O", "1a", 0.4736, 0.2938, 0.5891], ["O", "1a", 0.4772, 0.7855, 0.1215], ["O", "1a", 0.537, 0.0417, 0.4089], ["O", "1a", 0.5543, 0.2217, 0.8881], ["O", "1a", 0.5616, 0.7256, 0.8818], ["O", "1a", 0.5911, 0.5659, 0.3748], ["O", "1a", 0.6444, 0.0013, 0.6348], ["O", "1a", 0.6827, 0.4956, 0.6377], ["O", "1a", 0.6855, 0.0052, 0.1278], ["O", "1a", 0.7283, 0.5433, 0.0889], ["O", "1a", 0.7894, 0.9672, 0.8991], ["O", "1a", 0.8106, 0.4769, 0.8824], ["O", "1a", 0.8344, 0.8175, 0.3771], ["O", "1a", 0.8365, 0.313, 0.3801], ["O", "1a", 0.9026, 0.2746, 0.6356], ["O", "1a", 0.9169, 0.7778, 0.1264], ["O", "1a", 0.9744, 0.793, 0.5893], ["O", "1a", 0.9757, 0.2849, 0.1214]], "relaxed_in": "r²SCAN+U (U = 2.3 eV on Co)", "starting_structure": "a calculated one from the Alexandria database"}, "ground_state": {"method": "r²SCAN+U", "program": "dft", "energy_above_hull_meV_per_atom": 134, "magnetic_order": "ferrimagnetic"}, "notes_on_the_results": {"notes": ["By Löwdin's projections, Cu2's d orbitals hold 9.11 electrons, and dxy + dx²−y² − (dxz + dyz)/2 − dz² is −0.56, with z along the axis of Vzz; Cu3's d orbitals hold 9.11 electrons, and dxy + dx²−y² − (dxz + dyz)/2 − dz² is −0.54, with z along the axis of Vzz; Cu5's d orbitals hold 9.11 electrons, and dxy + dx²−y² − (dxz + dyz)/2 − dz² is −0.56, with z along the axis of Vzz. These counts move charge from anions to cations, so they compare only between sites with like neighbours, and to about 0.03 electron. A positive imbalance makes Vzz more positive, but uneven p orbitals, which aren't counted, often outweigh it.", "Where the asymmetry is near 1, Vzz's sign and axis say little.", "The remaining notes are on the crystal's structure and ground state.", "The crystal's relaxation began in space group Cm with 24 atoms in the primitive cell, and didn't keep that symmetry.", "One compound that might be among its lowest competing phases, Cu₅Co₁₉O₃₂ (structure by analogy, space group R3m, with 56 atoms in its primitive cell), went uncalculated, so the energy above the hull may be too low.", "The electrons with a U may settle in several states, and this is the lowest that a search found in this cell.", "The ground state's band edges weren't searched for again with spin–orbit coupling, so its gap with that may be too wide.", "The crystal has moments on Cu, which has no U, and in our tests on such compounds the gap in r²SCAN+U was typically a third of HSE06's."]}, "run_times": {"this_property": ["r²SCAN+U single point with electric field gradients, with its SCF unconverged, 2 runs (48 atoms, 96 k-points, spin-polarised): 53 min to 2.0 h each on 16 vCPUs (Intel Xeon).", "r²SCAN+U single point with electric field gradients (48 atoms, 96 k-points, spin-polarised): 30 min on 32 vCPUs (Intel Xeon).", "r²SCAN+U single point, with its SCF unconverged (48 atoms, 96 k-points, spin-polarised): 42 min on 16 vCPUs (Intel Xeon).", "r²SCAN+U single point (48 atoms, 96 k-points, spin-polarised): 39 min on 32 vCPUs (Intel Xeon).", "Together these used 93 vCPU-hours."]}}